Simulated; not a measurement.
{"formula": "TiNiSb", "space_group": "F-43m", "property": "relaxed structure and ground state", "method": {"name": "r²SCAN0", "program": "dft", "in_general": "The crystal is relaxed with density functional theory in a plane-wave PAW code, using r²SCAN0, a hybrid of r²SCAN with a quarter of exact exchange, with spin. DFT starts from a learned potential's guess (PET-MAD or PET-OMat) where that lies near the starting structure, and from the starting structure too where the guess goes far. A few collinear magnetic orders are tried wherever a moment survives, and the relaxation keeps the starting symmetry unless such an order lowers it. All this is at 0 K, for perfectly ordered crystals, without zero-point energy, spin–orbit coupling, a Hubbard U or long-range dispersion forces. Here r²SCAN relaxes each crystal first and searches its magnetic orders. r²SCAN0 then relaxes it again on a coarser k-mesh, and its energy is corrected to the usual mesh by the change that r²SCAN shows between the two. In HSE06, where we tested it, that leaves an error of about 2 meV per atom in an insulator, and up to 20 in a metal. Where both functionals give a crystal no moments and a gap of over 0.15 eV, and r²SCAN shows that the coarser mesh displaces its structure, that is corrected in the same way.", "caveats": ["Elemental Ni's magnetic order and energy are in doubt, since its d orbitals have several states. In our tests in HSE06, a ferromagnet of lower symmetry lay 0.05 eV per atom below the cubic one that was compared.", "In a magnetic alloy or element, r²SCAN0 has several states of the d orbitals, and one of lower symmetry may lie below this one. In our tests in HSE06 one did in four of eight such metals, by 0.04 to 0.21 eV per atom."]}, "notes": ["In a magnetic alloy or element, r²SCAN0 has several states of the d orbitals, and one of lower symmetry may lie below this one. In our tests in HSE06 one did in four of eight such metals, by 0.04 to 0.21 eV per atom.", "r²SCAN0 began from r²SCAN's result, and ran on a coarser k-mesh. Its energy is corrected to the usual mesh by the change that r²SCAN shows between the two, which in a metal leaves it uncertain by 5 to 20 meV per atom.", "Elemental Ni's magnetic order and energy are in doubt, since its d orbitals have several states. In our tests in HSE06, a ferromagnet of lower symmetry lay 0.05 eV per atom below the cubic one that was compared."], "caution": "Some of these results are doubtful; see the notes after them.", "structure": {"cell": {"a": 5.931}, "sites": [["Ti", "4a", 0, 0, 0], ["Ni", "4c", 0.25, 0.25, 0.25], ["Sb", "4b", 0.5, 0.5, 0.5]], "relaxed_in": "r²SCAN0", "starting_structure": "a measured one from the Crystallography Open Database", "before_relaxation": {"space_group": "F-43m", "cell": {"a": 5.878}, "sites": [["Ti", "4a", 0, 0, 0], ["Ni", "4c", 0.25, 0.25, 0.25], ["Sb", "4b", 0.5, 0.5, 0.5]]}}, "values": {"volume_Å3_per_atom": 17.39, "density_g_per_cm3": 7.27, "formation_energy_eV_per_atom": -0.635, "band_gap_eV": 0.0, "magnetic_order": "antiferromagnetic", "net_spin_moment_μB_per_formula_unit": 0.0, "largest_atomic_spin_moment_μB": 0.88}, "measured": ["Measured at an unlisted temperature: a = 5.878 Å (Acta Physica Polonica, A 44, 147, 1973; COD 1539550). The relaxed volume is 2.7% larger."], "notes_on_the_results": {"notes": ["Relaxed TiNiSb: space group F-43m, 3 atoms in the primitive cell, 17.39 Å³ per atom, 7.27 g/cm³", "Neighbours: Ti has 4 Ni at 2.57 Å and 6 Sb at 2.97 Å. Ni has 4 Sb at 2.57 Å and 4 Ti at 2.57 Å. Sb has 4 Ni at 2.57 Å and 6 Ti at 2.97 Å.", "Formation energy: −0.635 eV per atom, from ω-Ti (space group P6/mmm, ferrimagnetic in the lowest state that our search found in r²SCAN0, unlike the real metal; r²SCAN0 puts this form 99 meV per atom lower than hcp Ti), fcc Ni (space group Fm-3m, antiferromagnetic in the lowest state that our search found in r²SCAN0, unlike the real metal) and rhombohedral Sb (space group R-3m).", "Magnetism: antiferromagnetic, with no net moment. Spins are opposed in half of the Ti–Ti pairs at 4.19 Å and in all at 5.93 Å. The spins form alternating (111) layers, 3.4 Å apart. The moments within atomic spheres, whose radii are about 0.4 of each atom's shortest bond and so grow with it, are Ti ±0.88, Ni ±0.19, Sb ±0.04 μB. This order is the lowest that a search in r²SCAN found from six collinear starts. In r²SCAN itself, the best order with opposed spins lies 9.1 meV per Ti below the state without moments.", "This order strains the crystal by up to 0.5% and shifts atoms by up to 0.03 Å, which is averaged out in the structure above.", "r²SCAN had relaxed the crystal to 17.26 Å³ per atom.", "Band gap (r²SCAN0): none, so it is a metal. The run keeps the crystal's symmetry, so it would miss a gap that needs orbitals or charges to order."]}, "run_times": {"this_calculation": ["r²SCAN single point, 12 runs: from 3 s (3 atoms, 9×9×9 k-mesh, light settings) to 2.4 min (6 atoms, 864 k-points, spin-polarised) on 4 vCPUs, summing to 8.9 min.", "r²SCAN single point (6 atoms, 2,048 k-points, spin-polarised): 30 s on 16 vCPUs (AMD EPYC).", "r²SCAN relaxation, 2 runs (3 atoms): 9 s (9×9×9 k-mesh, 4 steps) and 40 s (16×16×16 k-mesh, 3 steps) on 4 vCPUs.", "r²SCAN relaxation (6 atoms, 2,048 k-points, spin-polarised, 5 steps): 84 s on 16 vCPUs (AMD EPYC).", "r²SCAN0 single point, 3 runs: from 23 s (3 atoms, 8×8×8 k-mesh) to 11 min (6 atoms, 256 k-points, spin-polarised) on 16 vCPUs, summing to 20 min.", "r²SCAN0 relaxation (6 atoms, 256 k-points, spin-polarised, 5 steps): 11 min on 16 vCPUs (AMD EPYC).", "Together these used 9.6 vCPU-hours."]}}